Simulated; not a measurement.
{"material": "amorphous Zn₅₅Al₂₆In₁₃Si₆ oxide", "family": "amorphous oxide semiconductors", "design": {"base": "Zn", "second": "Si", "second_percent": 6, "third": "In", "third_percent": 13, "fourth": "Al", "fourth_percent": 26}, "nominal_atomic_percent": {"Al": 11.53, "In": 5.76, "O": 55.65, "Si": 2.66, "Zn": 24.39}, "method": "One cell of this glass, which learned potentials quenched from the melt and DFT then relaxed. One cell's values scatter about the glass's. Springs kept the hot anions from pairing. So fast a quench leaves more disorder than a real glass has, and the composition may really crystallise or unmix. VASP then calculated the cells in r²SCAN+rVV10 at one k-point, without spin. A cell counts as relaxed if no force is over 0.15 eV/Å. A learned potential proposes how the ions follow a strain or a field, and directions in which it slides are pinned. That can leave one cell's modulus a fifth too high. The moduli are Voigt's averages, an upper bound. Neighbours are counted within 1.32 times the cation's usual distance to its three nearest anions, and their means are over the cations. The mean bond length averages each kind of bond's median. The formation energy is from the elements' crystals and molecules, whose runs had their own cutoff and k-meshes, with no correction. The electrons' responses are plain r²SCAN's. The spectrum is of independent electrons on a finer mesh, with the empty bands raised by HSE06's shift. Tauc's line is fitted where α is 30,000 to 200,000 per cm, and no gap is given where it ends well below the cells' lowest transitions. The index is at 633 nm, from ε∞ in a finite field, with that spectrum's dispersion.", "check_against_measurements": {"summary": "Against measurements on dense films and bulk glasses of oxides and oxynitrides, this method's mean error, and its root-mean-square error in a change, were: density 1% low and 5% (45 cases); Young's modulus 18% low and 21% (29 cases); index 1% high and 3% (34 cases); dielectric constant κ 3% low and 37% (76 cases); Tauc gap 13% low and 23% (31 cases, and 1 with no value). Over amorphous materials of all sorts, they were 1% high and 2% for 50 bond lengths, and 1% high and 13% for 53 coordination numbers. No formation energy or thermal conductivity was compared.", "properties": {"density": {"bar": "met", "least_change_taken_as_resolved": "12%"}, "Young's modulus": {"bar": "missed, with an error in a change of 21% (23% among films), against a bar of 11% and 64% for predicting no change", "least_change_taken_as_resolved": "26%"}, "refractive index": {"bar": "missed, with an error in a change of 4.1% among films, against a bar of 3.5% and 19% for predicting no change", "least_change_taken_as_resolved": "7%"}, "dielectric constant κ": {"bar": "missed, with an error in a change of 37% (45% among films), against a bar of 15% and 90% for predicting no change", "least_change_taken_as_resolved": "57%"}, "mean bond length": {"bar": "missed, with an error in a change of 2.7% among films, against a bar of 2% and 22% for predicting no change", "least_change_taken_as_resolved": "4%"}, "mean coordination number": {"bar": "missed, with an error in a change of 13% (15% among films), against a bar of 10% and 69% for predicting no change", "least_change_taken_as_resolved": "17%"}}}, "atoms_in_the_cell": {"Al": 12, "In": 6, "O": 56, "Si": 2, "Zn": 25}, "density_g_per_cm3": 4.97, "youngs_modulus_gpa": 110.966, "mean_coordination": 4.4, "mean_bond_length_angstrom": 1.958, "formation_energy_ev_per_atom": -2.166, "static_dielectric_constant": 10.441, "refractive_index": 1.895, "bulk_modulus_gpa": 107.846, "shear_modulus_gpa": 41.763, "electronic_dielectric_constant": 3.468, "hse06_gap_between_levels_at_gamma_ev": 3.126, "failures": [], "structure_from_the_learned_potential": {"cubic_cell_side_angstrom": 10.669, "positions_angstrom": {"Al": [[3.054, 10.594, 2.876], [9.671, 6.707, 4.192], [4.15, 1.638, 7.697], [3.313, 8.212, 1.141], [6.708, 6.022, 5.211], [10.658, 6.157, 9.27], [7.606, 6.92, 8.221], [8.698, 2.946, 9.596], [6.121, 4.134, 7.906], [5.748, 9.432, 7.786], [9.346, 9.543, 8.366], [5.293, 1.576, 2.452]], "In": [[4.421, 3.676, 4.969], [4.243, 2.996, 10.454], [1.063, 3.057, 9.429], [9.971, 4.374, 1.486], [6.056, 9.118, 3.055], [0.998, 7.37, 6.698]], "O": [[7.408, 9.969, 4.557], [10.611, 1.005, 5.296], [2.886, 2.868, 8.533], [2.837, 6.838, 2.251], [7.979, 1.532, 10.483], [2.43, 3.637, 0.539], [2.929, 0.759, 6.758], [0.523, 6.222, 4.989], [0.915, 7.634, 8.832], [0.406, 5.754, 0.267], [0.787, 4.86, 8.295], [9.147, 5.932, 8.327], [8.303, 0.121, 7.721], [9.894, 2.683, 8.198], [4.868, 5.752, 5.247], [2.159, 9.291, 2.112], [9.16, 5.862, 2.747], [6.379, 6.913, 9.586], [2.254, 3.566, 5.655], [2.084, 1.254, 3.545], [5.522, 0.392, 7.081], [3.647, 4.274, 3.158], [8.359, 4.264, 0.136], [6.966, 4.388, 4.547], [6.079, 9.793, 9.474], [5.805, 5.761, 1.248], [10.307, 8.353, 3.746], [3.891, 0.858, 1.607], [4.937, 3.165, 6.983], [4.941, 8.803, 1.306], [4.208, 9.856, 4.031], [0.59, 3.493, 2.919], [6.831, 8.214, 7.134], [10.383, 10.342, 9.599], [2.807, 6.355, 7.305], [6.582, 0.423, 2.26], [6.203, 7.038, 3.639], [8.566, 8.224, 9.18], [1.861, 8.755, 5.337], [5.223, 4.622, 9.448], [10.354, 2.606, 0.162], [8.32, 6.861, 5.271], [7.9, 1.962, 5.29], [10.012, 8.88, 6.788], [6.739, 5.605, 7.136], [3.785, 6.585, 10.456], [7.772, 8.368, 1.641], [8.504, 2.87, 2.958], [9.758, 0.305, 2.276], [4.178, 8.662, 7.392], [7.333, 3.024, 8.42], [2.978, 9.067, 10.215], [4.784, 1.347, 9.383], [9.525, 3.99, 5.316], [5.541, 2.937, 1.396], [5.146, 1.893, 4.174]], "Si": [[5.345, 5.984, 10.393], [8.213, 3.379, 4.516]], "Zn": [[0.799, 4.344, 4.651], [4.6, 5.95, 2.957], [9.233, 1.479, 6.717], [8.164, 8.765, 5.833], [3.474, 9.831, 5.841], [9.651, 0.748, 0.383], [6.87, 1.003, 8.896], [0.118, 1.595, 3.31], [2.543, 4.454, 7.372], [4.396, 7.042, 6.439], [8.115, 0.793, 3.35], [1.218, 9.395, 9.883], [7.157, 8.611, 10.525], [4.626, 10.392, 0.019], [0.151, 9.78, 5.189], [3.107, 7.584, 8.85], [9.327, 9.106, 2.323], [6.249, 0.817, 5.366], [7.415, 6.448, 2.127], [1.694, 7.935, 3.515], [9.634, 4.427, 7.221], [1.807, 1.663, 5.555], [2.468, 2.966, 2.451], [2.261, 5.545, 0.896], [7.383, 2.951, 1.194]]}}, "structure_relaxed_by_dft": {"cubic_cell_side_angstrom": 10.634, "positions_angstrom": {"Al": [[3.032, 10.547, 2.867], [9.649, 6.679, 4.189], [4.137, 1.623, 7.669], [3.299, 8.173, 1.138], [6.684, 6.009, 5.206], [10.622, 6.148, 9.252], [7.584, 6.899, 8.187], [8.671, 2.944, 9.555], [6.097, 4.12, 7.871], [5.727, 9.394, 7.759], [9.315, 9.521, 8.341], [5.27, 1.564, 2.435]], "In": [[4.4, 3.664, 4.941], [4.225, 2.981, 10.419], [1.062, 3.012, 9.387], [9.936, 4.361, 1.478], [6.05, 9.082, 3.04], [0.995, 7.35, 6.687]], "O": [[7.389, 9.936, 4.536], [10.559, 1.008, 5.272], [2.889, 2.841, 8.507], [2.825, 6.811, 2.257], [7.932, 1.549, 10.453], [2.406, 3.603, 0.527], [2.893, 0.739, 6.768], [0.541, 6.203, 4.974], [0.925, 7.619, 8.814], [0.399, 5.762, 0.29], [0.796, 4.841, 8.298], [9.126, 5.925, 8.274], [8.258, 0.121, 7.697], [9.869, 2.674, 8.164], [4.839, 5.73, 5.22], [2.136, 9.254, 2.095], [9.138, 5.839, 2.746], [6.35, 6.895, 9.546], [2.26, 3.548, 5.648], [2.074, 1.237, 3.548], [5.487, 0.38, 7.047], [3.618, 4.266, 3.137], [8.332, 4.286, 0.107], [6.936, 4.379, 4.528], [6.061, 9.749, 9.442], [5.79, 5.736, 1.253], [10.273, 8.327, 3.755], [3.858, 0.858, 1.595], [4.922, 3.144, 6.95], [4.927, 8.763, 1.305], [4.198, 9.807, 4.006], [0.596, 3.484, 2.897], [6.809, 8.185, 7.1], [10.346, 10.328, 9.569], [2.802, 6.333, 7.279], [6.555, 0.415, 2.236], [6.193, 7.024, 3.647], [8.547, 8.194, 9.154], [1.865, 8.722, 5.325], [5.205, 4.601, 9.413], [10.306, 2.604, 0.155], [8.304, 6.827, 5.269], [7.873, 1.953, 5.239], [9.988, 8.857, 6.773], [6.701, 5.594, 7.107], [3.765, 6.554, 10.439], [7.754, 8.334, 1.642], [8.485, 2.89, 2.921], [9.72, 0.305, 2.276], [4.157, 8.633, 7.376], [7.316, 3.015, 8.371], [2.973, 9.042, 10.186], [4.781, 1.334, 9.352], [9.507, 3.981, 5.286], [5.511, 2.935, 1.396], [5.114, 1.881, 4.153]], "Si": [[5.327, 5.961, 10.362], [8.193, 3.382, 4.486]], "Zn": [[0.84, 4.336, 4.614], [4.58, 5.945, 2.964], [9.186, 1.476, 6.691], [8.153, 8.739, 5.807], [3.471, 9.808, 5.821], [9.595, 0.751, 0.39], [6.839, 0.998, 8.879], [0.114, 1.598, 3.301], [2.555, 4.438, 7.367], [4.368, 7.029, 6.399], [8.086, 0.798, 3.334], [1.212, 9.373, 9.859], [7.138, 8.576, 10.499], [4.613, 10.35, 0.017], [0.157, 9.756, 5.17], [3.103, 7.558, 8.826], [9.315, 9.066, 2.314], [6.225, 0.806, 5.343], [7.396, 6.414, 2.128], [1.69, 7.891, 3.516], [9.622, 4.417, 7.181], [1.787, 1.655, 5.556], [2.465, 2.932, 2.432], [2.249, 5.505, 0.912], [7.348, 2.988, 1.184]]}}, "run_times": ["melt and quench on the learned potential PET-MAD-S 1.6 (with VASP's single points, to correct its pressure), 6 runs (97 to 104 atoms): 1,605 to 3,717 s each on 16 vCPUs (AMD EPYC, Intel Xeon).", "r²SCAN+rVV10 relaxation in VASP, 6 runs (97 to 104 atoms): 867 to 2,267 s each on 16 vCPUs (AMD EPYC, Intel Xeon).", "r²SCAN response to a field in VASP, 4 runs (97 to 104 atoms): 1,354 to 2,177 s each on 16 vCPUs (AMD EPYC, Intel Xeon).", "r²SCAN+rVV10 force constants in VASP, 4 runs (97 to 104 atoms): 1,262 to 1,993 s each on 16 vCPUs (AMD EPYC, Intel Xeon).", "r²SCAN+rVV10 elastic constants in VASP, 6 runs (97 to 104 atoms): 2,206 to 3,819 s each on 16 vCPUs (AMD EPYC, Intel Xeon).", "HSE06 levels in VASP, 4 runs (97 to 104 atoms): 223 to 281 s each on 16 vCPUs (AMD EPYC, Intel Xeon).", "r²SCAN optical spectrum in VASP, 4 runs (97 to 104 atoms): 1,254 to 1,785 s each on 16 vCPUs (AMD EPYC)."]}